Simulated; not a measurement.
{"material": "amorphous SiO₂/largely crystalline HfO₂ with an oxide layer of Hg, at 10.9×10¹⁴ cations/cm²", "family": "thinner and thicker dipole layers between amorphous silica and largely crystalline hafnia", "design": {"dopant": "Hg", "codopant": null, "share": 50, "cations": 12}, "added_cations_1e14_per_cm2": {"Hg": 10.88}, "method": "Learned potentials made this structure. NEP89 quenched the two films, and PET-MAD relaxed them, and then, with every mass set to 25 u, melted the middle of the stack at 5000 K, held it at 3200 K for 4.5 ps, cooled it to 1400 K in 9 ps and then to 100 K, and relaxed it. r²SCAN at 500 eV (PAW, Γ point, dipole correction) then relaxed it for up to 12 steps, towards 0.12 eV/Å. Atoms tagged 0 stayed where the potentials put them, and those tagged 2 moved as one body. The undoped stacks' and crystalline oxides' values were calculated beforehand in the DFT code, with the same PAW files. A threshold shift is the vacuum step of a blank, which is the same stack with a layer of HfO₂, less this stack's. The blank's layer has as many cations as this one. What HSE06 adds to the blank is taken from a blank with eight. No cell was tested for whether bonds still join the silica to the hafnia.", "check_against_measurements": "At this dose the method failed its check. With La, Al and Y, mean shifts from the blank were 0.37 V off, where predicting no shift gives 0.29, though the three came out in the measured order. From the stack with no layer, which wasn't the check's zero, they were 0.20 V off. The measured values were interpolated or scaled from other doses, and the other elements and quantities are unchecked at this one. No measured shift was compared for Hg.", "limits": "There is no silicon channel, gate metal or fixed charge, and the layer was put at the interface by hand. The potentials have no explicit long-range electrostatics. PET-MAD's energies favour large dipoles more than r²SCAN's do, so it probably exaggerates differences between layers. The slab's free faces can set its gap. The melt's height is fixed by an assumed volume for each oxide, which the added thickness mostly repeats.", "note": "This is one small glass. Its step scatters from glass to glass by 0.6 to 1.2 V, depending on the layer, so only the mean of many is a prediction. A state's shares are as the DFT code divides it among the atoms, and another division would give other shares.", "zero_of_the_shifts": "The blank only adds HfO₂ to HfO₂, which should shift nothing, yet its vacuum step lies 0.41 ± 0.05 V from that of the stack with no layer, for an unknown cause. So the zero of these shifts is unsure by about that much, and those from the blank were mostly more negative than the measured ones.", "left_out_of_the_mean_because": "the gap was under 0.2 eV", "r2SCAN": {"vacuum_step_hafnia_less_silica_eV": -0.322, "slab_gap_eV": 0.012, "highest_filled_state_shares": {"O": 0.95, "Si": 0.0, "Hf": 0.03, "Hg": 0.02}, "lowest_empty_state_shares": {"O": 0.71, "Si": 0.01, "Hf": 0.02, "Hg": 0.26}, "threshold_shift_V": -1.351, "largest_force_left_eV_per_angstrom": 0.116, "dopants": {"Hg": {"effective_coordination_number": 2.35, "oxygen_bond_angstrom": 2.096, "share_of_its_oxygens_on_Si": 0.38, "share_of_its_oxygens_on_Hf": 0.52}}, "Si_O_Si_bridges": 43, "oxygens_on_one_Si": 10, "O_O_bonds": 0}, "structure_from_the_learned_potentials": {"cell_angstrom": [10.5, 10.5, 31.0], "elements": "O O O O O Si Si O Si Si Si Si O O O O O O Si O O O Si O Si Si O Si Si O O O O O O Si O O O O Si O O O O Si Si Si O O O Si Si Si O O O O O O O Si O O O Si O O Si Si O O Hf O O O Hf Hf O O O O Hf O O Hf O O Hf O Hf O O O Hf O O O O O Hf Hf O O O O O O O Hf O O O O O O O Hf Hf Hf Hf O O O O O Hf O O Hf Hf O O Hf Hf O O Hf Hf O Hf Hf O O O O Hg Hg O O O Hg O Hg Hg O Hg O Hg Hg Hg O O Hg Hg O Hg O", "tags": "000111011101001011000011101100111010001100010100101011000010011110001111122112112121112111222211122221122222211211121122211122222212112112111221111111111111111111111111", "positions_angstrom": [[0.65, 7.372, 8.95], [7.923, 1.244, 9.179], [8.606, 9.774, 6.166], [2.939, 3.162, 13.438], [3.094, 10.339, 11.162], [7.968, 6.62, 10.295], [7.054, 9.508, 6.609], [6.62, 6.537, 11.2], [8.342, 2.78, 9.53], [5.224, 7.336, 11.578], [3.577, 5.791, 7.541], [4.723, 10.214, 11.294], [9.646, 9.429, 8.474], [1.666, 3.479, 5.614], [8.886, 7.962, 10.454], [0.365, 2.667, 7.712], [1.294, 5.85, 11.033], [4.848, 2.576, 11.687], [6.63, 6.561, 7.344], [2.725, 1.775, 7.236], [2.504, 6.864, 6.942], [7.392, 6.573, 8.789], [3.215, 9.34, 18.96], [0.691, 1.081, 11.676], [6.453, 2.857, 12.004], [6.426, 0.661, 8.916], [5.479, 0.63, 10.2], [10.373, 5.408, 11.713], [10.016, 9.482, 6.906], [9.395, 3.806, 5.841], [0.104, 3.852, 12.221], [10.071, 6.406, 12.931], [7.596, 9.486, 13.416], [0.58, 0.2, 6.722], [7.159, 1.491, 12.554], [1.262, 1.297, 7.725], [8.175, 3.65, 8.154], [7.003, 2.709, 5.915], [9.085, 5.473, 10.685], [3.769, 7.12, 10.818], [0.353, 3.848, 6.565], [1.536, 0.612, 9.154], [5.041, 6.431, 7.633], [5.094, 10.485, 12.855], [3.737, 4.37, 6.795], [3.406, 3.282, 11.875], [5.783, 1.675, 6.224], [3.136, 2.977, 6.23], [9.873, 2.723, 10.096], [4.432, 2.27, 5.497], [1.448, 3.494, 16.595], [7.929, 3.869, 6.568], [2.84, 5.829, 10.546], [1.555, 0.071, 10.692], [6.676, 9.743, 8.182], [6.801, 7.912, 6.439], [5.627, 1.62, 7.859], [6.175, 0.134, 5.782], [5.048, 7.189, 13.175], [0.434, 5.36, 7.182], [0.163, 8.031, 6.489], [10.198, 8.488, 9.668], [0.678, 9.212, 10.735], [7.262, 3.296, 10.656], [5.458, 8.819, 10.996], [0.928, 6.899, 7.395], [2.892, 5.455, 8.972], [7.207, 5.324, 6.457], [6.598, 0.263, 13.487], [0.55, 2.644, 11.215], [2.157, 2.887, 10.866], [3.674, 4.82, 11.503], [8.406, 9.671, 17.826], [1.454, 0.156, 23.49], [10.198, 8.261, 25.5], [6.806, 9.583, 21.122], [8.267, 5.703, 21.295], [3.201, 1.572, 23.974], [1.243, 5.724, 19.496], [9.991, 6.611, 21.777], [6.703, 0.202, 25.445], [3.374, 4.405, 21.244], [10.199, 6.821, 23.977], [3.421, 1.743, 21.92], [5.372, 2.739, 16.897], [4.917, 3.225, 21.604], [4.95, 7.935, 23.686], [4.791, 2.299, 19.749], [0.177, 7.572, 20.027], [6.477, 5.422, 17.634], [4.951, 9.408, 25.075], [8.462, 5.407, 23.491], [3.2, 0.203, 25.446], [8.447, 7.933, 23.689], [5.193, 8.194, 21.344], [6.71, 6.937, 21.899], [7.745, 7.962, 17.051], [6.697, 8.261, 25.503], [4.95, 2.687, 23.683], [6.702, 5.452, 25.446], [4.951, 4.158, 25.074], [0.56, 4.393, 18.132], [9.133, 4.085, 18.268], [10.203, 5.452, 25.45], [3.201, 5.453, 25.448], [3.201, 8.263, 25.501], [8.462, 0.155, 23.491], [1.453, 5.405, 23.491], [10.203, 0.201, 25.448], [8.351, 6.126, 17.48], [3.873, 8.834, 17.471], [8.451, 2.684, 23.688], [7.22, 2.394, 19.041], [6.473, 10.311, 18.121], [3.946, 4.846, 18.564], [1.45, 7.934, 23.69], [6.367, 0.797, 14.997], [6.178, 0.724, 19.932], [3.199, 6.823, 23.975], [6.698, 6.822, 23.977], [1.451, 9.408, 25.076], [2.237, 8.142, 19.489], [8.914, 3.9, 21.129], [0.542, 2.592, 19.225], [4.955, 0.16, 23.49], [10.202, 3.011, 25.498], [8.451, 9.407, 25.076], [6.699, 3.012, 25.499], [1.453, 2.684, 23.686], [1.453, 4.157, 25.075], [8.827, 10.173, 21.519], [3.203, 3.012, 25.5], [10.356, 9.082, 21.248], [5.815, 3.858, 18.764], [6.7, 1.574, 23.975], [10.386, 5.949, 16.887], [9.814, 1.42, 21.638], [8.454, 4.157, 25.075], [3.217, 5.989, 20.142], [8.804, 6.527, 19.485], [9.074, 2.485, 19.885], [10.202, 1.571, 23.974], [4.952, 5.408, 23.489], [4.39, 9.769, 20.037], [3.234, 6.514, 15.617], [2.462, 0.244, 18.544], [2.105, 8.009, 14.896], [6.148, 3.291, 15.077], [6.237, 4.492, 20.618], [6.55, 3.966, 13.187], [4.935, 7.098, 19.756], [1.91, 2.025, 20.657], [6.529, 1.735, 21.777], [0.77, 0.261, 17.425], [3.352, 3.005, 16.866], [8.505, 0.373, 19.627], [3.047, 4.894, 14.474], [8.014, 5.655, 15.418], [6.623, 6.513, 14.272], [2.801, 0.76, 14.843], [5.06, 10.379, 16.403], [1.06, 9.579, 14.212], [9.468, 0.193, 16.504], [4.983, 6.968, 17.442], [9.562, 9.542, 13.881], [9.982, 8.686, 18.547], [10.279, 5.998, 14.874], [3.452, 7.174, 21.836]]}, "structure_after_r2SCAN": {"cell_angstrom": [10.5, 10.5, 31.0], "elements": "O O O O O Si Si O Si Si Si Si O O O O O O Si O O O Si O Si Si O Si Si O O O O O O Si O O O O Si O O O O Si Si Si O O O Si Si Si O O O O O O O Si O O O Si O O Si Si O O Hf O O O Hf Hf O O O O Hf O O Hf O O Hf O Hf O O O Hf O O O O O Hf Hf O O O O O O O Hf O O O O O O O Hf Hf Hf Hf O O O O O Hf O O Hf Hf O O Hf Hf O O Hf Hf O Hf Hf O O O O Hg Hg O O O Hg O Hg Hg O Hg O Hg Hg Hg O O Hg Hg O Hg O", "tags": "000111011101001011000011101100111010001100010100101011000010011110001111122112112121112111222211122221122222211211121122211122222212112112111221111111111111111111111111", "positions_angstrom": [[0.65, 7.372, 8.95], [7.923, 1.244, 9.179], [8.606, 9.774, 6.166], [2.872, 3.307, 13.382], [3.06, 10.355, 11.14], [7.932, 6.648, 10.31], [7.054, 9.508, 6.609], [6.557, 6.605, 11.182], [8.318, 2.787, 9.532], [5.138, 7.391, 11.506], [3.577, 5.791, 7.541], [4.683, 10.277, 11.29], [9.646, 9.429, 8.474], [1.666, 3.479, 5.614], [8.871, 7.976, 10.451], [0.365, 2.667, 7.712], [1.252, 5.879, 11.015], [4.797, 2.659, 11.638], [6.63, 6.561, 7.344], [2.725, 1.775, 7.236], [2.504, 6.864, 6.942], [7.392, 6.573, 8.789], [2.608, 9.668, 18.826], [0.705, 1.133, 11.67], [6.395, 2.939, 12.0], [6.426, 0.661, 8.916], [5.471, 0.671, 10.199], [10.351, 5.436, 11.745], [10.016, 9.482, 6.906], [9.395, 3.806, 5.841], [0.087, 3.873, 12.222], [10.148, 6.432, 12.975], [7.368, 9.629, 13.597], [0.58, 0.2, 6.722], [7.049, 1.578, 12.616], [1.262, 1.297, 7.725], [8.175, 3.65, 8.154], [7.003, 2.709, 5.915], [9.031, 5.502, 10.755], [3.712, 7.209, 10.692], [0.353, 3.848, 6.565], [1.536, 0.612, 9.154], [5.041, 6.431, 7.633], [4.948, 10.595, 12.858], [3.737, 4.37, 6.795], [3.368, 3.377, 11.819], [5.783, 1.675, 6.224], [3.136, 2.977, 6.23], [9.849, 2.747, 10.091], [4.432, 2.27, 5.497], [0.872, 3.912, 16.49], [7.929, 3.869, 6.568], [2.79, 5.899, 10.514], [1.526, 0.088, 10.685], [6.676, 9.743, 8.182], [6.801, 7.912, 6.439], [5.627, 1.62, 7.859], [6.175, 0.134, 5.782], [4.819, 7.21, 13.073], [0.434, 5.36, 7.182], [0.163, 8.031, 6.489], [10.191, 8.49, 9.67], [0.652, 9.232, 10.741], [7.237, 3.311, 10.651], [5.437, 8.889, 11.021], [0.928, 6.899, 7.395], [2.892, 5.455, 8.972], [7.207, 5.324, 6.457], [6.391, 0.422, 13.577], [0.534, 2.691, 11.193], [2.128, 2.968, 10.814], [3.643, 4.923, 11.489], [7.776, 10.016, 17.711], [0.786, 0.493, 23.381], [9.531, 8.598, 25.391], [6.143, 9.931, 21.038], [7.615, 6.028, 21.201], [2.534, 1.909, 23.865], [0.624, 6.043, 19.476], [9.35, 6.954, 21.7], [6.035, 0.539, 25.336], [2.74, 4.749, 21.131], [9.532, 7.158, 23.868], [2.774, 2.086, 21.809], [4.812, 3.094, 16.772], [4.271, 3.568, 21.503], [4.282, 8.272, 23.578], [4.166, 2.666, 19.627], [-0.445, 7.898, 19.931], [5.965, 5.728, 17.511], [4.283, 9.746, 24.966], [7.794, 5.744, 23.382], [2.533, 0.54, 25.338], [7.78, 8.27, 23.58], [4.547, 8.548, 21.253], [6.054, 7.282, 21.794], [7.126, 8.29, 16.97], [6.029, 8.598, 25.394], [4.283, 3.024, 23.574], [6.034, 5.788, 25.337], [4.283, 4.495, 24.965], [-0.012, 4.712, 18.096], [8.558, 4.438, 18.151], [9.536, 5.789, 25.341], [2.533, 5.79, 25.339], [2.534, 8.6, 25.392], [7.794, 0.492, 23.382], [0.785, 5.742, 23.382], [9.535, 0.538, 25.339], [7.842, 6.466, 17.405], [3.304, 9.16, 17.356], [7.784, 3.021, 23.579], [6.611, 2.728, 18.95], [5.836, 10.638, 18.031], [3.357, 5.19, 18.429], [0.782, 8.271, 23.581], [6.058, 1.028, 15.039], [5.525, 1.067, 19.84], [2.532, 7.16, 23.867], [6.031, 7.159, 23.868], [0.784, 9.745, 24.967], [1.609, 8.487, 19.34], [8.341, 4.259, 20.99], [-0.074, 2.872, 19.104], [4.288, 0.496, 23.381], [9.535, 3.348, 25.389], [7.784, 9.744, 24.967], [6.032, 3.35, 25.39], [0.786, 3.021, 23.577], [0.786, 4.494, 24.966], [8.161, 10.485, 21.417], [2.536, 3.349, 25.391], [9.703, 9.399, 21.156], [5.249, 4.208, 18.67], [6.032, 1.911, 23.866], [9.935, 6.386, 16.954], [9.143, 1.734, 21.546], [7.787, 4.494, 24.966], [2.594, 6.334, 20.043], [8.201, 6.866, 19.421], [8.465, 2.801, 19.796], [9.535, 1.908, 23.865], [4.284, 5.745, 23.38], [3.753, 10.116, 19.924], [2.987, 6.762, 15.47], [1.879, 0.572, 18.383], [1.856, 8.334, 14.961], [5.787, 3.522, 15.01], [5.627, 4.839, 20.528], [6.455, 4.08, 13.151], [4.307, 7.456, 19.652], [1.308, 2.366, 20.513], [5.867, 2.079, 21.672], [0.178, 0.539, 17.319], [2.784, 3.438, 16.781], [7.864, 0.685, 19.523], [2.888, 5.159, 14.286], [7.766, 5.905, 15.388], [6.355, 6.658, 14.241], [2.439, 1.184, 14.738], [4.488, 10.798, 16.351], [0.788, 9.984, 14.521], [8.881, 0.518, 16.395], [4.539, 7.354, 17.379], [9.308, 9.838, 14.084], [9.332, 9.023, 18.46], [10.077, 6.183, 14.947], [2.783, 7.52, 21.723]]}, "run_times": ["melt and quench of 2 cells with the learned potential PET-MAD, 64 runs (168 atoms): 2,185 to 7,542 s each on 4 vCPUs (AMD EPYC, Intel Xeon).", "r²SCAN relaxation, 117 runs (168 atoms): 182 to 1,627 s each on 16 vCPUs (AMD EPYC, Intel Xeon).", "HSE06 single point, 3 runs (168 atoms): 560 to 1,955 s each on 16 vCPUs (AMD EPYC, Intel Xeon)."]}